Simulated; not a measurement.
{"formula": "Zr5Sn3Si", "space_group": "P6_3/mcm", "property": "shifts of the vibrations at Γ with pressure", "method": {"name": "harmonic modes at Γ, from force constants by perturbation theory in r²SCAN, in cells with 2% less and more volume, with the shape and atoms relaxed", "program": "The DFT code, with our own scripts for the modes and their slopes", "known_error": "In our only test on a metal, Sb, the slope was nearly twice the measured one, while in 14 insulators without moments, half of 62 measured slopes, all under 10 cm⁻¹ per GPa, were met within 0.4."}, "notes": ["A Grüneisen parameter is −d ln ν/d ln V, and a slope is that times the frequency over the bulk modulus, both at zero pressure and 0 K.", "In our tests, two codes' Grüneisen parameters differed by up to 0.15 for lines above 170 cm⁻¹, and mostly by up to 0.4 for those from 90 to 150, and none under 90 was compared. For a line near 90 cm⁻¹ that pressure softens fast, they were −5.9 and −4.4.", "In our tests on 20 non-magnetic metals in r²SCAN, 1.5 times the k-points along each axis changed the highest line's Grüneisen parameter by 3% or less in 18, and by 10 and 14% in the other two.", "The k-points can move a metal's low modes far: in our tests a denser mesh raised one by half in one metal, and made a large imaginary one real in another.", "The values leave out spin–orbit coupling."], "caution": "Some of these results are doubtful; see the notes after them.", "structure": {"cell": {"a": 8.677, "c": 5.875}, "sites": [["Zr", "4d", "1/3", "2/3", 0], ["Zr", "6g", 0.2575, 0, 0.25], ["Sn", "6g", 0.6051, 0, 0.25], ["Si", "2b", 0, 0, 0]], "relaxed_in": "r²SCAN", "starting_structure": "a calculated one from the Materials Project"}, "values": {"highest_mode_slope_cm-1_per_GPa": 3.4, "highest_mode_gruneisen_parameter": 1.07, "least_gruneisen_parameter_of_modes_from_50_cm-1": 0.9, "modes": [{"frequency_cm-1": 69, "symmetry": "B1u", "allowed_in": "neither Raman nor infrared", "gruneisen_parameter": 0.9, "slope_cm-1_per_GPa": 0.5, "kinetic_energy_and_motion": "Zr 60%, Sn 26%"}, {"frequency_cm-1": 86, "symmetry": "E1g", "allowed_in": "Raman", "gruneisen_parameter": 1.1, "slope_cm-1_per_GPa": 0.8, "kinetic_energy_and_motion": "Sn 71%, Zr 29%"}, {"frequency_cm-1": 89, "symmetry": "E2u", "allowed_in": "neither Raman nor infrared", "gruneisen_parameter": 1.1, "slope_cm-1_per_GPa": 0.9, "kinetic_energy_and_motion": "Sn 65%, Zr 33%"}, {"frequency_cm-1": 99, "symmetry": "E2g", "allowed_in": "Raman", "gruneisen_parameter": 1.3, "slope_cm-1_per_GPa": 1.1, "kinetic_energy_and_motion": "Sn 57%, Zr 43%"}, {"frequency_cm-1": 104, "symmetry": "E1u", "allowed_in": "infrared", "gruneisen_parameter": 1.6, "slope_cm-1_per_GPa": 1.5, "kinetic_energy_and_motion": "Zr 50%, Sn 43%"}, {"frequency_cm-1": 108, "symmetry": "A2g", "allowed_in": "neither Raman nor infrared", "gruneisen_parameter": 1.5, "slope_cm-1_per_GPa": 1.4, "kinetic_energy_and_motion": "Sn 52%, Zr 48%"}, {"frequency_cm-1": 118, "symmetry": "B2g", "allowed_in": "neither Raman nor infrared", "gruneisen_parameter": 1.0, "slope_cm-1_per_GPa": 1.0, "kinetic_energy_and_motion": "Sn 81%, Zr 19%"}, {"frequency_cm-1": 123, "symmetry": "B2u", "allowed_in": "neither Raman nor infrared", "gruneisen_parameter": 1.4, "slope_cm-1_per_GPa": 1.5, "kinetic_energy_and_motion": "Zr 52%, Sn 48%"}, {"frequency_cm-1": 131, "symmetry": "A2u", "allowed_in": "infrared", "gruneisen_parameter": 2.3, "slope_cm-1_per_GPa": 2.6, "kinetic_energy_and_motion": "Zr 69%, Sn 24%"}, {"frequency_cm-1": 133, "symmetry": "A1g", "allowed_in": "Raman", "gruneisen_parameter": 1.2, "slope_cm-1_per_GPa": 1.4, "kinetic_energy_and_motion": "Sn 77%, Zr 23%"}, {"frequency_cm-1": 135, "symmetry": "E2g", "allowed_in": "Raman", "gruneisen_parameter": 1.5, "slope_cm-1_per_GPa": 1.8, "kinetic_energy_and_motion": "Sn 56%, Zr 44%"}, {"frequency_cm-1": 137, "symmetry": "E1u", "allowed_in": "infrared", "gruneisen_parameter": 1.6, "slope_cm-1_per_GPa": 1.9, "kinetic_energy_and_motion": "Zr 74%, Sn 21%"}, {"frequency_cm-1": 138, "symmetry": "B1g", "allowed_in": "neither Raman nor infrared", "gruneisen_parameter": 1.5, "slope_cm-1_per_GPa": 1.8, "kinetic_energy_and_motion": "Zr 100%"}, {"frequency_cm-1": 143, "symmetry": "E2u", "allowed_in": "neither Raman nor infrared", "gruneisen_parameter": 2.1, "slope_cm-1_per_GPa": 2.6, "kinetic_energy_and_motion": "Zr 64%, Sn 30%"}, {"frequency_cm-1": 152, "symmetry": "A2u", "allowed_in": "infrared", "gruneisen_parameter": 1.6, "slope_cm-1_per_GPa": 2.1, "kinetic_energy_and_motion": "Zr 67%, Sn 33%"}, {"frequency_cm-1": 154, "symmetry": "E1g", "allowed_in": "Raman", "gruneisen_parameter": 1.9, "slope_cm-1_per_GPa": 2.5, "kinetic_energy_and_motion": "Zr 98%"}, {"frequency_cm-1": 157, "symmetry": "B1u", "allowed_in": "neither Raman nor infrared", "gruneisen_parameter": 1.8, "slope_cm-1_per_GPa": 2.4, "kinetic_energy_and_motion": "Sn 72%, Zr 17%"}, {"frequency_cm-1": 169, "symmetry": "E2g", "allowed_in": "Raman", "gruneisen_parameter": 1.8, "slope_cm-1_per_GPa": 2.7, "kinetic_energy_and_motion": "Zr 82%, Sn 18%"}, {"frequency_cm-1": 173, "symmetry": "E2u", "allowed_in": "neither Raman nor infrared", "gruneisen_parameter": 1.59, "slope_cm-1_per_GPa": 2.4, "kinetic_energy_and_motion": "Zr 95%"}, {"frequency_cm-1": 175, "symmetry": "B2g", "allowed_in": "neither Raman nor infrared", "gruneisen_parameter": 2.19, "slope_cm-1_per_GPa": 3.3, "kinetic_energy_and_motion": "Zr 81%, Sn 19%"}, {"frequency_cm-1": 177, "symmetry": "A2g", "allowed_in": "neither Raman nor infrared", "gruneisen_parameter": 1.71, "slope_cm-1_per_GPa": 2.6, "kinetic_energy_and_motion": "Zr 62%, Sn 38%"}, {"frequency_cm-1": 180, "symmetry": "E2g", "allowed_in": "Raman", "gruneisen_parameter": 1.69, "slope_cm-1_per_GPa": 2.6, "kinetic_energy_and_motion": "Zr 63%, Sn 37%"}, {"frequency_cm-1": 183, "symmetry": "B2u", "allowed_in": "neither Raman nor infrared", "gruneisen_parameter": 1.95, "slope_cm-1_per_GPa": 3.1, "kinetic_energy_and_motion": "Sn 52%, Zr 48%"}, {"frequency_cm-1": 183, "symmetry": "E1u", "allowed_in": "infrared", "gruneisen_parameter": 1.87, "slope_cm-1_per_GPa": 2.9, "kinetic_energy_and_motion": "Zr 52%, Sn 47%"}, {"frequency_cm-1": 188, "symmetry": "E1g", "allowed_in": "Raman", "gruneisen_parameter": 1.7, "slope_cm-1_per_GPa": 2.7, "kinetic_energy_and_motion": "Zr 73%, Sn 27%"}, {"frequency_cm-1": 195, "symmetry": "E2g", "allowed_in": "Raman", "gruneisen_parameter": 1.87, "slope_cm-1_per_GPa": 3.1, "kinetic_energy_and_motion": "Zr 68%, Sn 32%"}, {"frequency_cm-1": 199, "symmetry": "A1g", "allowed_in": "Raman", "gruneisen_parameter": 1.71, "slope_cm-1_per_GPa": 2.9, "kinetic_energy_and_motion": "Zr 77%, Sn 23%"}, {"frequency_cm-1": 200, "symmetry": "E1u", "allowed_in": "infrared", "gruneisen_parameter": 1.71, "slope_cm-1_per_GPa": 2.9, "kinetic_energy_and_motion": "Zr 53%, Sn 47%"}, {"frequency_cm-1": 246, "symmetry": "B1u", "allowed_in": "neither Raman nor infrared", "gruneisen_parameter": 1.55, "slope_cm-1_per_GPa": 3.3, "kinetic_energy_and_motion": "Zr 99%"}, {"frequency_cm-1": 248, "symmetry": "A2g", "allowed_in": "neither Raman nor infrared", "gruneisen_parameter": 1.53, "slope_cm-1_per_GPa": 3.3, "kinetic_energy_and_motion": "Zr 90%"}, {"frequency_cm-1": 314, "symmetry": "A2u", "allowed_in": "infrared", "gruneisen_parameter": 1.07, "slope_cm-1_per_GPa": 2.9, "kinetic_energy_and_motion": "Si 90%; stretches Zr–Si"}, {"frequency_cm-1": 340, "symmetry": "B1u", "allowed_in": "neither Raman nor infrared", "gruneisen_parameter": 1.23, "slope_cm-1_per_GPa": 3.6, "kinetic_energy_and_motion": "Si 74%, Zr 25%; stretches Zr–Si"}, {"frequency_cm-1": 348, "symmetry": "E2u", "allowed_in": "neither Raman nor infrared", "gruneisen_parameter": 1.12, "slope_cm-1_per_GPa": 3.4, "kinetic_energy_and_motion": "Si 92%; stretches Zr–Si"}, {"frequency_cm-1": 368, "symmetry": "E1u", "allowed_in": "infrared", "gruneisen_parameter": 1.07, "slope_cm-1_per_GPa": 3.4, "kinetic_energy_and_motion": "Si 83%, Zr 17%; stretches Zr–Si"}], "bulk_modulus_GPa": 116, "percent_change_of_axes_for_1_percent_of_volume": {"a": 0.31, "c": 0.37}}, "ground_state": {"method": "r²SCAN", "program": "dft", "energy_above_hull_meV_per_atom": 0, "magnetic_order": "none"}, "notes_on_the_results": {"notes": ["If it's really a metal, free electrons largely hide the infrared lines.", "A separate calculation of its harmonic spectrum, by frozen waves, found no imaginary mode at its own wavevectors."]}, "run_times": {"this_property": ["r²SCAN relaxation in a fixed cell, 5 runs (18 atoms, 324 k-points): from 12 s (1 step) to 23 s (3 steps) on 16 vCPUs (AMD EPYC), summing to 91 s.", "r²SCAN DFPT Γ-point phonons with their ground state, 3 runs (18 atoms, 324 k-points): 27 to 30 min each on 16 vCPUs (AMD EPYC), summing to 85 min.", "Together these used 23 vCPU-hours."]}}